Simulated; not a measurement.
{"formula": "AmBr2", "space_group": "Pnma", "property": "relaxed structure and formation energy", "method": {"name": "r²SCAN+rVV10", "program": "dft", "known_error": "On compounds of Pa to Cm in our tests, with or without rVV10, it missed over 50 measured formation enthalpies by 0.07 to 0.08 eV per atom and 147 volumes by 2.2% on average."}, "notes": ["DFT took every step of the relaxation. No distortion of lower symmetry was looked for, except any that an order of spins or orbitals brings, so the crystal may be unstable against one.", "The values with spin–orbit coupling rest on a further run, with no atom moved and the spins started along c. All the others leave it out. With Pa to Cm we haven't tested the coupling's effect on the formation energy against measurement, and it can differ much between functionals and between programs.", "The hull is built from a list of measured and predicted phases of these elements, in the same method. Most of those were relaxed by a learned potential and then loosely by DFT, which in a few left the potential's cell as it was.", "In our tests the cohesive energies of Th to Cm missed by up to 1 eV per atom.", "The density takes Am's mass number as 243.", "A label such as Br1 counts that element's sites, in the structure's order.", "Nearly all the compounds of Am from which the hull is built are copies of like elements' compounds, so a missing competing phase is likelier than usual.", "In our tests against measurement, r²SCAN bound trivalent americium too weakly, by about 0.8 eV for each Am atom, and tetravalent by 0.4. So it can make americium divalent where it really isn't.", "Americium has no stable isotope, so this crystal is radioactive.", "With spin–orbit coupling a gap in r²SCAN+rVV10 is usually too narrow, so it needn't be nearer the real one than the gap without.", "r²SCAN+rVV10 can choose the wrong magnetic order, or give one to a crystal that really has none."], "structure": {"cell": {"a": 11.178, "b": 4.524, "c": 7.687}, "sites": [["Am", "4c", 0.1739, 0.25, 0.1329], ["Br", "4c", 0.3822, 0.25, 0.8811], ["Br", "4c", 0.3933, 0.25, 0.3755]], "relaxed_in": "r²SCAN+rVV10", "before_relaxation": {"source": "a guess, made by putting other elements into another crystal's structure, with its cell estimated from like compounds, by learned potentials and a fit to DFT's volumes", "space_group": "Pnma", "cell": {"a": 11.104, "b": 4.602, "c": 7.612}, "sites": [["Am", "4c", 0.1694, 0.25, 0.1348], ["Br", "4c", 0.3767, 0.25, 0.8779], ["Br", "4c", 0.3908, 0.25, 0.3793]]}}, "values": {"formation_energy_eV_per_atom": -2.069, "energy_above_hull_meV_per_atom": 15, "cohesive_energy_eV_per_atom": 3.93, "band_gap_eV": 1.05, "gap_is_direct": true, "least_direct_gap_eV": 1.05, "density_g_per_cm3": 6.88, "volume_Å3_per_atom": 32.39, "magnetic_order": "ferromagnetic", "kind_of_order_is_decided_in_this_method": true, "net_moment_μB_per_formula_unit": 7.0, "formation_energy_with_spin_orbit_eV_per_atom": -1.987, "band_gap_with_spin_orbit_eV": 0.56, "dimensions_of_bonding": 3, "is_polar": false, "nearest_neighbours_Å": {"Am–Br": 3.02}, "neighbours": {"Am": "7 Br at 3.02 to 3.14 Å", "Br1": "3 Am (2 at 3.02 and 1 at 3.03 Å)", "Br2": "4 Am (1 at 3.08, 2 at 3.10 and 1 at 3.14 Å)"}, "lowest_mixture_of_other_formulas": [{"formula": "Am3Br7", "space_group": "P6_3mc", "share_of_atoms": 0.833, "formation_energy_eV_per_atom": -2.041, "structure_is_by_analogy": true}, {"formula": "AmBr", "space_group": "P4/nmm", "share_of_atoms": 0.167, "formation_energy_eV_per_atom": -1.508, "structure_is_by_analogy": true}], "energy_above_that_mixture_meV_per_atom": -117}, "measured": ["Measured on AmBr2 (SrBr2 type, P4/n): density 7 g/cm³."], "notes_on_the_results": {"notes": ["Through its 7 Br, Am shares edges with 8 Am, and corners with 2 Am.", "The formation energy is relative to double hcp Am (antiferromagnetic in r²SCAN+rVV10, unlike the real metal) and solid Br₂.", "The crystal lies 15 meV per atom above another structure of this formula, one built by analogy with a form of EuBr₂, in space group P4/n. That structure has a formation energy of −2.084 eV per atom and 30.2 Å³ per atom, and is listed with 30 atoms in its primitive cell. On its own mesh of k-points, that structure's gap is 1.1 eV in r²SCAN+rVV10 (a full calculation may find another magnetic order, and a gap that differs by about 1 eV).", "The relaxed crystal is itself among the listed phases, one built by analogy with a form of SrBr₂.", "The band gap is direct, at Γ. Both edges of the gap belong to the majority spin. r²SCAN puts the filled 5f levels of americium too high and the empty ones too low, so the real gap may be much wider than r²SCAN's, as it was by 1.5 to 2 eV in our tests of three dioxides."]}, "run_times": {"relaxation_and_ground_state": ["r²SCAN+rVV10 single point, 9 runs (12 atoms, spin-polarised): from 43 s to 68 s (both of those: 30 k-points, light settings) on 4 vCPUs (Intel Xeon), summing to 8.6 min.", "r²SCAN+rVV10 single point, 7 runs (spin-polarised): from 13 s (24 atoms, 15 k-points, light settings) to 68 s (12 atoms, 96 k-points) on 16 vCPUs (Intel Xeon), summing to 3.8 min.", "r²SCAN+rVV10 relaxation (12 atoms, 30 k-points, spin-polarised, 6 steps): 1.7 min on 16 vCPUs (Intel Xeon).", "r²SCAN+rVV10 single point with band energies, 3 runs (12 atoms, spin-polarised): from 17 s (16 k-points, bands at 13 k-points) to 69 s (96 k-points, bands at 66 k-points) on 16 vCPUs (Intel Xeon), summing to 1.9 min.", "r²SCAN+rVV10+SOC single point with band energies, 2 runs (12 atoms, 16 k-points): 2.0 min (bands at 13 k-points) and 14 min (with a search for the band edges over many further k-points) on 16 vCPUs (Intel Xeon).", "Together these used 6.8 vCPU-hours."]}}